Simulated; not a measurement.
{"formula": "RbSbO2", "space_group": "C2/c", "property": "lattice thermal conductivity", "of": {"temperature_K": 600}, "method": {"name": "the phonons' Boltzmann equation with three-phonon, four-phonon and isotope scattering, and wave-like tunnelling between branches, on forces from r²SCAN", "program": "The DFT code, phono3py 4.13 and FourPhonon 1.3, with our own scripts for the force constants", "known_error": "In our tests near 300 K, some in PBEsol, crystals that were too anharmonic for this method or had imaginary modes came out at 0.3 to 4 times the measured value."}, "notes": ["The crystal is taken as perfectly ordered, and any mixing of its elements on one kind of site, as in a solid solution, would usually lower the conductivity, and greatly if their masses differ widely.", "Wavevectors q are in the reciprocal axes of the conventional cell. After ≡ comes the shortest equivalent one.", "The values leave out spin–orbit coupling.", "The remaining notes are on the crystal's structure and ground state.", "The gap in r²SCAN is typically 20 to 30% too narrow, by our tests."], "caution": "Some of these results are doubtful; see the notes after them.", "structure": {"cell": {"a": 8, "b": 9.021, "c": 5.596, "beta": 123.32}, "sites": [["Rb", "4e", 0, 0.1415, 0.25], ["Sb", "4e", 0, 0.5892, 0.25], ["O", "8f", 0.1756, 0.4528, 0.21]], "relaxed_in": "r²SCAN", "starting_structure": "a calculated one from the Materials Project"}, "values": {"conductivity_W_per_m_K": null}, "ground_state": {"method": "r²SCAN", "program": "dft", "energy_above_hull_meV_per_atom": 0, "magnetic_order": "none"}, "notes_on_the_results": {"notes": ["The conductivity isn't settled, since at 600 K the calculated widths of its phonons are on average 10.6% of their frequencies, and we trust this perturbation theory only up to 8%. Without four-phonon scattering, whose calculated rates are unsure once they are so high, the mean width would be 6.2%. The fitted force constants give no imaginary phonon.", "The solution itself came to 0.94 W/(m K), as a mean over directions. That and the figures below may be far off, and count as no values. In our tests, crystals that were too anharmonic mostly came out at 0.4 to 0.9 times their measured conductivities, but CuI at 4 times. The force constants were fitted to the forces in 178 randomly displaced supercells, with Born charges found by perturbation theory with r²SCAN.", "By direction, the solution came to 0.92 W/(m K) along a, 0.42 along b and 1.64 along c, and its principal values are 0.42, 0.75 and 1.66. The lowest lies along b.", "The heat capacity is 1.87 MJ/(m³ K). In displacements as large as classical thermal motion's, the cubic forces are 26% of the harmonic ones. The strongest bonds set that figure, which says little of a loosely held atom. Over all the modes, most of which carry little heat, the phonons' widths are on average 10.6% of their frequencies, and would be 6.2% without four-phonon scattering. Four-phonon collisions make 29% of the scattering of those that carry the heat.", "Half of the heat is carried by phonons below 43 cm⁻¹, and nine tenths below 356, in a spectrum that reaches 655 and whose widest gap runs from 487 to 540. Half is carried by free paths of over 4.5 nm, in modes that hold 1.6% of the heat capacity. Half is carried by phonons that are faster than 2.1 km/s, and half by those that live longer than 2.3 ps. These medians follow whichever modes still carry the heat, so more scattering can raise them. Those figures are of the mean over directions. In the worst one, half of the heat is carried by modes that hold 0.65% of the heat capacity, and the carriers' velocities have a median component that way of 1.2 km/s, and their lifetimes a median of 2.6 ps. In the best, those are 1.2%, 2.1 km/s and 1.8 ps.", "By frequency, in steps of 50 cm⁻¹ from zero, the shares of the heat are 57, 15, 2, 3, 2, 5, 6, 3, 2 and 0%, with 5% above 500. By branch, counted from the lowest at each wavevector, the first 6 carry 16, 21, 27, 2, 2 and 1%, and the other 18 together 30%.", "These are the 8 modes with the largest shares of the heat on this mesh of 1,386 wavevectors, each with its number of equivalent wavevectors, its frequency, speed and lifetime, and their joint share: branch 3 at q = (1/9, 0, −1/11), ×2, 26 cm⁻¹, 4.6 km/s, 14 ps, 2.9%; branch 3 at q = (1/9, 1/7, −1/11), ×4, 29 cm⁻¹, 4.2 km/s, 7.9 ps, 2.3%; branch 3 at q = (1/9, 0, 0), ×2, 20 cm⁻¹, 3.7 km/s, 16 ps, 2.0%; branch 3 at q = (1/9, 1/7, 0), ×4, 23 cm⁻¹, 3.4 km/s, 9.5 ps, 1.8%; branch 3 at q = (0, 1/7, 1/11), ×4, 32 cm⁻¹, 4.1 km/s, 6.2 ps, 1.7%; branch 3 at q = (0, 0, 1/11), ×2, 29 cm⁻¹, 4.5 km/s, 8.6 ps, 1.6%; branch 2 at q = (0, 0, 1/11), ×2, 17 cm⁻¹, 2.6 km/s, 22 ps, 1.5%; branch 2 at q = (0, 1/7, 1/11), ×4, 19 cm⁻¹, 2.5 km/s, 11 ps, 1.2%. The modes nearest Γ also stand for the longer waves that the mesh misses, so their shares, and those of the lowest frequencies, depend on the mesh. The four-phonon rates are sampled at random, so the lifetime and share of a mode that is scattered mostly that way can be far off.", "It would be 40% higher without four-phonon scattering, the same with one isotope of each element, and the same by relaxation times, which treat every collision as resisting the flow. Tunnelling between modes gives 27% of it, or 0.25 W/(m K), which is left out of the shares of the heat above. Our own correction for the longest sound waves, which phono3py's mesh samples poorly, gives 7% of the conductivity. In grains of 100 nm, whose walls scatter every phonon, it is 0.86 W/(m K), or 91% as much. That includes 0.25 W/(m K) of tunnelling, which was calculated again with the walls' scattering added to the modes' widths. Of the heat in those grains, tunnelling aside, half is carried below 47 cm⁻¹ and nine tenths below 368, and the lowest three branches carry 60%. With tunnelling, the conductivity within such a grain is 0.84 W/(m K) along a, 0.39 along b and 1.51 along c. Tunnelling isn't calculated again for the mean values without four-phonon scattering and with one isotope of each element, but is held at 0.25 W/(m K).", "By the fitted force constants, the lowest optical mode at Γ is 59 cm⁻¹, with 69% of its kinetic energy on Sb and 29% on O; and the lowest mode of the waves that double the cell, at the zone-boundary point q = (1, 0, 0) ≡ (0, 1, 0), is 31 cm⁻¹, with 54% of its kinetic energy on Sb, 32% on Rb and 14% on O. Under 40 cm⁻¹ the fit can be off by tens of cm⁻¹, and can hide a weak instability. A mode can be low because its atoms are heavy, so these shares needn't show which atom is held most loosely.", "At 600 K its phonons are strongly damped. Heat then also shifts their frequencies, which is left out, and can change the value by a third or more.", "A separate calculation of its harmonic spectrum, by frozen waves, found no imaginary mode at its own wavevectors.", "The remaining notes are on the crystal's structure and ground state.", "Learned potentials relaxed some other structures of this formula and put them higher, and DFT didn't calculate them, so one may still be lower."]}, "run_times": {"this_property": ["Drawing of randomly displaced supercells: 2 s on 4 vCPUs (AMD EPYC).", "r²SCAN single point, 180 runs: from 5 s (24 atoms, 4 k-points) to 28 s (40 atoms, 2×2×2 k-mesh) on 4 vCPUs (AMD EPYC), summing to 46 min.", "r²SCAN single point, 2 runs (40 atoms, 9 k-points): 10 to 12 s each on 16 vCPUs (AMD EPYC).", "r²SCAN DFPT permittivity and Born charges with their ground state (8 atoms, 80 k-points, further k-points of its own for the field's response): 14 s on 16 vCPUs (AMD EPYC).", "phono3py and FourPhonon, phonon Boltzmann transport with three-phonon scattering and randomly sampled four-phonon processes, after a fit of force constants to given forces (8 atoms, 1,386 three-phonon q-points): 6.3 min on 16 vCPUs (AMD EPYC).", "Together these used 4.9 vCPU-hours."]}}